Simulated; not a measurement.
{"formula": "KEu(SO4)2", "space_group": "P-3m1", "property": "effective masses", "method": {"name": "r²SCAN without spin–orbit coupling or phonons, as the bare bands' conductivity masses, averaged over each edge's carriers at 300 K", "program": "The DFT code and BoltzTraP2 26.3.1"}, "notes": ["A carrier's mass is the harmonic mean over directions.", "The distance to the next band is the least at one k-point, among the states within 0.1 eV of the edge.", "A density-of-states mass is that of one band with both spins which would hold as many carriers.", "Spin–orbit coupling on its heavy atoms can change the masses markedly.", "The moments are held in their order, which a real crystal may have lost at 300 K. Another order, even of nearly the same energy, can halve or double a heavy mass.", "Values are capped at 50 mₑ. A heavier mass is only rough, and the interpolation's noise can make it far too light.", "The remaining notes are on the crystal's structure and ground state.", "r²SCAN puts Eu's filled 4f levels too high, which narrows the gap of a compound of divalent Eu or closes it, and its volume can be 5% too small. It also binds trivalent Eu too weakly, by about 0.6 eV for each Eu atom beyond its usual error, in our test against measurement.", "Beside the open 4f shell of trivalent Ce, Eu or Yb, the gap in r²SCAN usually opens at the 4f levels, and was 4 to 8 times too narrow in our tests on five oxides.", "r²SCAN can choose the wrong magnetic order, or give one to a crystal that really has none."], "caution": "Some of these results are doubtful; see the notes after them.", "structure": {"cell": {"a": 5.48, "c": 7.684}, "sites": [["K", "1a", 0, 0, 0], ["Eu", "1b", 0, 0, 0.5], ["S", "2d", "1/3", "2/3", 0.2417], ["O", "2d", "1/3", "2/3", 0.0537], ["O", "6i", 0.1869, 0.8131, 0.311]], "relaxed_in": "r²SCAN", "starting_structure": "a calculated one, made by putting other elements into a structure from the Materials Project or the Crystallography Open Database and relaxing it with the learned potential PET-OMat"}, "values": {"electron_mass_mₑ": 8.0, "electron_masses_by_direction_mₑ": {"in the ab plane": 5.4, "along c": "over 50"}, "electron_density_of_states_mass_mₑ": 4.6, "effective_density_of_conduction_states_at_300_K_per_cm3": 2.4e+20, "conduction_bottom_at": "A", "distance_to_the_next_conduction_band_of_its_spin_eV": "over 5", "distance_to_the_conduction_bottom_of_the_other_spin_eV": 4.01, "hole_mass_mₑ": 7.7, "hole_masses_by_direction_mₑ": {"in the ab plane": 6.7, "along c": 11}, "hole_density_of_states_mass_mₑ": 9.8, "effective_density_of_valence_states_at_300_K_per_cm3": 7.7e+20, "valence_top_at": "L", "distance_to_the_next_valence_band_of_its_spin_eV": 0.0, "distance_to_the_valence_top_of_the_other_spin_eV": 0.26}, "ground_state": {"method": "r²SCAN", "program": "dft", "energy_above_hull_meV_per_atom": 44, "magnetic_order": "ferromagnetic", "kind_of_order_is_decided_in_this_method": false}, "notes_on_the_results": {"notes": ["Electrons, whose edge lies at A: 5.40 mₑ in the ab plane and 270 along c, with a harmonic mean of 8.01. Their density-of-states mass, that of one band with both spins which would hold as many carriers as all their valleys do, is 4.55 mₑ. At the edge's own wavevector, the next band of its spin lies 5.23 eV higher. Among the states within 0.1 eV of the edge, that vertical distance falls to about 5.02 eV. The other spin's edge lies about 4.01 eV higher.", "The gap of these bands, 0.46 eV, is well under HSE06's, 2.84, so their edges may be other states than the real ones, or have other shapes.", "The remaining notes are on the crystal's structure and ground state.", "The crystal lies 44 meV per atom above another structure of this formula, one built by analogy with a form of KNdS₂O₈, in space group P-1.", "Its Eu has a moment of about 6 μB, which marks it as trivalent, or nearly so. The real trivalent ion has no moment in its ground state, since its orbital moment, which is left out here, cancels its spin. r²SCAN also puts its one empty majority-spin 4f level at or just above the Fermi level, which closes any real gap or makes it far too narrow.", "The magnetic order is undecided, since the lowest states are too close to rank with confidence."], "on_the_method": {"known_error": "We have no test on magnets or on bands as narrow as its electrons' and holes', whose masses depend strongly on the functional, and whose real carriers often hop as small polarons."}}, "run_times": {"this_property": ["r²SCAN single point with band energies, 6 runs (12 atoms, 288 k-points, spin-polarised): from 10 s (bands at 1 k-point) to 41 s (bands at 320 k-points) on 16 vCPUs, summing to 2.6 min.", "BoltzTraP2, band interpolation and Boltzmann transport (12 atoms, 15 bands, 424 irreducible k-points): 9 s on 4 vCPUs (AMD EPYC).", "Together these used 42 vCPU-minutes."]}}